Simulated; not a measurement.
{"formula": "CuMg14CoO16", "space_group": "Pmmm", "property": "altermagnetism and spin splitting", "method": {"name": "r²SCAN+U (U = 2.3 eV on Co)", "program": "dft", "known_error": "Its classing of a given order agreed with a second analysis for all 137 antiferromagnets in our tests, so it is as sure as the calculated order and structure."}, "notes": ["In the calculated order, spins are opposed in all of the Co–Cu pairs at 4.18 Å and in all of the Co–Co pairs at 4.20 Å. The real crystal's pattern can be another.", "The remaining notes are on the crystal's structure and ground state.", "r²SCAN binds monovalent Cu in oxides too weakly against divalent Cu and the metal, by about 0.1 eV for each Cu atom in our test against measurement. So it makes Cu₂O unstable against CuO and Cu, though the real one is stable.", "r²SCAN+U can choose the wrong magnetic order, or give one to a crystal that really has none."], "caution": "The crystal's structure or ground state is in some doubt; see the notes after the results.", "values": {"is_altermagnet": false, "largest_spin_moment_within_a_sphere_μB": 2.55}, "structure": {"cell": {"a": 4.201, "b": 8.484, "c": 8.366}, "sites": [["Cu", "1a", 0, 0, 0], ["Mg", "1e", 0, 0.5, 0], ["Mg", "1g", 0, 0.5, 0.5], ["Mg", "2o", 0.5, 0.2507, 0], ["Mg", "2p", 0.5, 0.2497, 0.5], ["Mg", "2s", 0.5, 0, 0.2476], ["Mg", "2t", 0.5, 0.5, 0.2497], ["Mg", "4u", 0, 0.2506, 0.2475], ["Co", "1c", 0, 0, 0.5], ["O", "1b", 0.5, 0, 0], ["O", "1d", 0.5, 0, 0.5], ["O", "1f", 0.5, 0.5, 0], ["O", "1h", 0.5, 0.5, 0.5], ["O", "2m", 0, 0.2606, 0], ["O", "2n", 0, 0.2494, 0.5], ["O", "2q", 0, 0, 0.2428], ["O", "2r", 0, 0.5, 0.2525], ["O", "4v", 0.5, 0.2486, 0.2504]], "relaxed_in": "r²SCAN+U (U = 2.3 eV on Co)", "starting_structure": "a calculated one from the Materials Project"}, "ground_state": {"method": "r²SCAN+U", "program": "dft", "energy_above_hull_meV_per_atom": 14, "magnetic_order": "antiferromagnetic"}, "notes_on_the_results": {"notes": ["It isn't an altermagnet, since a translation takes one spin's atoms to the other's, which makes the two spins' bands the same at every k-point. None of the orders that were searched is one.", "The remaining notes are on the crystal's structure and ground state.", "The crystal has moments on Cu, which has no U, and in our tests on such compounds the gap in r²SCAN+U was typically a third of HSE06's."]}}